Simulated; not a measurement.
{"material": "amorphous Si₇₃Y₁₁Al₁₀Mg₆ oxynitride with 20% N", "nominal_atomic_percent": {"Al": 3.75, "Mg": 2.25, "N": 12.5, "O": 50.02, "Si": 27.36, "Y": 4.12}, "how_its_cells_were_made": "The learned potential PET-MAD-S 1.6 cooled 6 melts of about 100 atoms (starting temperature 3700 to 4200 K) at 82 to 92 K/ps, with its pressure corrected to DFT's, to 45% of their starting temperature, and then to 300 K in a few ps. VASP, in r²SCAN+rVV10 without spin, then relaxed each glass's atoms and volume at 0 K. Springs kept the hot anions from pairing. So fast a quench leaves more disorder than a real glass has, and the composition may really crystallise or unmix.", "cell": "Number 4 of 6. One cell's values scatter about the glass's.", "atoms_in_the_cell": {"Al": 4, "Mg": 2, "N": 13, "O": 50, "Si": 27, "Y": 5}, "structure": {"method": "A learned potential's quench, last relaxed in r²SCAN+rVV10 by our DFT code.", "cubic_cell_side_angstrom": 10.698, "positions_angstrom": {"Al": [[2.33, 6.77, 5.85], [2.12, 2.66, 4.02], [1.29, 4.44, 8.13], [2.82, 5.19, 3.11]], "Mg": [[3.81, 2.3, 10.15], [0.32, 10.57, 3.01]], "N": [[0.88, 5.26, 9.87], [9.13, 3.92, 8.92], [4.45, 2.48, 7.38], [2.65, 1.69, 5.51], [7.32, 2.86, 0.09], [0.71, 2.89, 0.37], [6.32, 5.04, 1.21], [3.69, 9.6, 1.19], [1.93, 2.7, 8.48], [2.52, 8.69, 9.88], [8.04, 0.69, 3.58], [9.68, 6.33, 8.39], [6.4, 4.76, 4.01]], "O": [[4.97, 1.5, 1.42], [6.56, 7.08, 5.86], [9.1, 3.54, 1.94], [9.55, 4.54, 4.36], [9.75, 1.07, 1.58], [8.06, 1.18, 8.93], [4.07, 6.69, 5.73], [8.83, 5.41, 0.35], [0.81, 2.08, 2.93], [10.18, 8.75, 9.92], [5.52, 7.05, 8.13], [5.44, 1.24, 9.7], [2.52, 8.3, 7.05], [7.21, 0.31, 0.93], [10.64, 7.37, 1.51], [6.81, 3.09, 8.06], [2.77, 0.25, 7.69], [5.37, 4.81, 6.85], [7.22, 9.14, 4.69], [3.85, 9.87, 5.52], [5.87, 0.89, 5.2], [7.27, 9.3, 8.28], [8.37, 6.55, 4.22], [0.6, 7.42, 5.64], [4.1, 6.64, 0.0], [3.26, 0.61, 3.24], [10.66, 9.5, 6.87], [10.13, 8.98, 4.03], [1.99, 5.76, 7.31], [1.41, 4.95, 2.01], [4.27, 5.66, 2.23], [7.63, 2.98, 5.1], [10.7, 0.8, 9.31], [2.36, 0.88, 10.48], [1.43, 10.07, 4.67], [10.06, 2.08, 5.17], [8.07, 5.07, 6.4], [4.89, 9.55, 7.78], [6.16, 7.28, 3.11], [5.49, 8.67, 10.16], [1.29, 3.96, 4.8], [2.13, 6.41, 4.08], [3.24, 4.09, 0.41], [5.0, 4.33, 9.57], [0.9, 9.83, 1.2], [9.04, 9.43, 1.64], [10.52, 4.2, 6.83], [8.24, 0.64, 6.34], [5.63, 10.17, 3.0], [3.53, 3.61, 3.62]], "Si": [[5.32, 3.75, 8.09], [4.41, 0.08, 2.15], [1.09, 1.8, 9.75], [10.3, 8.75, 0.82], [3.43, 9.59, 7.09], [8.49, 1.58, 5.07], [9.17, 4.99, 7.54], [3.99, 8.28, 10.68], [8.43, 0.2, 1.97], [0.28, 9.0, 5.4], [9.82, 5.32, 9.76], [7.86, 4.23, 0.96], [5.86, 5.71, 2.74], [4.67, 5.16, 0.41], [2.88, 1.84, 7.23], [6.29, 1.48, 0.34], [10.53, 3.63, 5.28], [5.33, 6.44, 6.63], [10.43, 2.54, 1.74], [7.92, 4.78, 4.77], [7.09, 7.56, 4.42], [5.92, 8.55, 8.61], [2.27, 9.96, 0.26], [1.58, 4.4, 0.5], [2.85, 0.18, 4.79], [7.96, 2.75, 9.2], [6.63, 10.55, 4.2]], "Y": [[10.62, 6.65, 3.51], [0.97, 7.58, 8.5], [9.3, 10.19, 8.36], [6.32, 0.74, 7.56], [5.21, 3.08, 5.03]]}}, "density": {"method": "The volume that VASP's r²SCAN+rVV10 gave after the learned potential's quench.", "known_error": "It was 4% from the measured density (root mean square) in 45 oxide glasses and dense films.", "g_per_cm3": 3.18}, "thermal_conductivity": {"method": "Calculated by the harmonic theory of Allen and Feldman, in r²SCAN+rVV10 without spin, by our plane-wave PAW DFT code. That relaxed the cell's atoms again at its volume, to 0.003 eV/Å, and found its force constants by perturbation theory, at 500 eV and Γ. They were interpolated to 4×4×4 wavevectors, with the long-ranged forces of the Born charges. A mode's diffusivity sums its couplings to the others by the heat flux, and we gave that sum's delta function a Gaussian's standard deviation of 1.5 meV, which is four spacings of the lower half of the modes. The modes have Bose–Einstein statistics, and the structure is frozen at every temperature. Anharmonicity, the long free paths of sound waves, any electrons' heat and a film's interfaces are left out.", "known_error": "It usually reads low, and it failed its check on films. For about 55 bulk oxide glasses at room temperature, it gave a median 0.8 of the measured value, and 0.65 to 1.1 for eight in ten. About a quarter of those were measured as diffusivities, which we multiplied by our own heat capacities. For 19 oxide and nitride films the median was 0.8 too, but that range was 0.5 to 1.6, and it predicted the changes between one laboratory's films no better than assuming none. In–Zn and In–Ga–Zn oxides read 0.45 to 0.75, and no oxide of Hf or Zr could be checked. Other temperatures are nearly unchecked, and the cold values can be much lower still, as Si₃N₄'s was at 100 K.", "at_300_k_w_per_m_k": 1.01, "along_x_y_and_z_at_300_k_w_per_m_k": [1.01, 0.968, 1.04], "by_temperature_w_per_m_k": {"100 K": 0.441, "150 K": 0.655, "200 K": 0.81, "250 K": 0.923, "300 K": 1.01, "400 K": 1.12, "500 K": 1.19, "600 K": 1.23}}, "dielectric_response": {"method": "Perturbation theory in r²SCAN+rVV10 by our DFT code, on a shifted 2×2×2 mesh, with the ions' part from the harmonic modes at Γ. One soft mode can dominate that part in a cell.", "known_error": "These weren't themselves checked against measurements. In 356 oxide cells both constants were a median 2% above those of a method in VASP, whose static constant erred by about 25% against measured oxides. That one was 1.6 to 1.8 times too high for five of nine films with much La or Zr, and only 0.4 to 0.6 of the four highest measured constants, those of Nb₂O₅, SrTa₂O₆, LaLuO₃ and a bismuth borate.", "electronic_dielectric_constant": 3.0, "static_dielectric_constant": 8.08, "mean_born_charges_e": {"Al": 2.79, "Mg": 2.18, "N": -2.18, "O": -1.86, "Si": 3.25, "Y": 3.66}}, "run_times": ["r²SCAN+rVV10 relaxation, perturbation theory with a field and Allen–Feldman sums in our DFT code (101 atoms): 464 s on 16 vCPUs (AMD EPYC)."]}